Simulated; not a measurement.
{"formula": "RbLa2CuSe4", "space_group": "Cmcm", "property": "refractive index and optical absorption", "method": {"name": "r²SCAN+rVV10 by independent particles, moved to HSE06's gap, without excitons, local fields, phonons or spin–orbit coupling", "program": "dft", "known_error": "In our tests on 54 crystals with direct gaps over 1.2 eV, it missed the refractive index measured below the gap by 3% on average, while Abbe numbers were about a quarter too high, and absorption near the edge was often only half the measured."}, "notes": ["r²SCAN+rVV10 misplaces the f levels of La, so the transitions from or to them are unreliable.", "The onsets share the error of HSE06's gap. In our tests on 80 compounds of Cu or Ag, HSE06 missed the measured gap by 0.35 eV on average, and was usually too narrow.", "Coordinates of k are in the reciprocal axes of the conventional cell.", "The remaining notes are on the crystal's structure and ground state.", "r²SCAN+rVV10 puts Cu's and Ag's filled d levels too high, so such a compound's gap is typically 0.6 to 1.1 eV too narrow, and can close."], "caution": "Some of these results are doubtful; see the notes after them.", "values": {"refractive_index_at_long_wavelengths": 2.46, "electronic_permittivity": 6.06, "refractive_index_at_589_nm": 2.67, "refractive_index_at_589_nm_by_polarisation": {"along a": 2.68, "along b": 2.57, "along c": 2.76}, "birefringence_at_long_wavelengths": 0.126, "birefringence_at_589_nm": 0.194, "abbe_number": null, "onset_of_direct_absorption_at_1_per_μm_eV": 2.85, "onset_above_band_gap_eV": 1.05, "onset_of_direct_absorption_at_10_per_μm_eV": 3.19, "direct_absorption_at_589_nm_per_μm": 0.69, "efficiency_of_an_ideal_solar_cell_0.5_μm_thick_by_direct_absorption_percent": 12.4}, "structure": {"cell": {"a": 4.286, "b": 14.755, "c": 14.682}, "sites": [["Rb", "4c", 0, 0.1062, 0.25], ["La", "8f", 0, 0.3651, 0.0615], ["Cu", "4c", 0, 0.8376, 0.25], ["Se", "4a", 0, 0, 0], ["Se", "4c", 0, 0.4277, 0.25], ["Se", "8f", 0, 0.2631, 0.6163]], "relaxed_in": "r²SCAN+rVV10", "starting_structure": "a calculated one, made by putting other elements into a structure from the Materials Project or the Crystallography Open Database and relaxing it with the learned potential PET-OMat"}, "ground_state": {"method": "r²SCAN+rVV10", "program": "dft", "energy_above_hull_meV_per_atom": 0, "magnetic_order": "none"}, "notes_on_the_results": {"notes": ["Every transition is moved up by 0.60 eV, which makes the least direct gap 1.86 eV, as in HSE06. The band gap in HSE06 is 1.80 eV, and without phonons nothing is absorbed between the two.", "The transition across r²SCAN+rVV10's least direct gap, at the zone-boundary point k = (0, 1, 0), is forbidden or nearly so: its Kane energy 2|p|²/m is under 0.01 eV. The first transition at that point whose mean Kane energy is 1 eV or more lies 1.41 eV higher.", "Direct absorption that is under 1 per μm, but can still matter in a thick piece, begins at the least direct gap of 1.86 eV.", "Some polarisation reaches 1 per μm at 1.96 eV, but from 2.37 to 2.80 eV none does, and only at 2.96 eV do they all. By axis, it is first reached at 2.91 eV along a, 1.96 eV along b and 2.96 eV along c. In between, the strongest absorption falls back to 0.53 per μm, at 2.72 eV.", "Up to 9 eV, the mean ε₂, smoothed by 0.1 eV, has peaks of 7.2 at 3.7 eV and 7.1 at 6.1 eV.", "Light of 589 nm lies above the direct gap, so the index there is the real part of a complex one, which we haven't tested and which can change fast with the wavelength. The mean index rises by 0.1610 from 656 to 486 nm, for an Abbe number of 10.4, which doesn't count, since the crystal absorbs at or near those wavelengths.", "Sunlight (AM1.5G) offers 19.6 mA/cm² above the band gap of 1.80 eV, of which a film 500 nm thick on a mirror, with no reflection at its front, absorbs 9.1 by direct transitions. With only the radiative loss of a perfect absorber with that gap, a film's efficiency would be 12.4%.", "A weaker band lies below the main absorption, and the onset at 1 per μm may be either's."]}, "run_times": {"this_property": ["HSE06 single point with band energies (16 atoms, 40 k-points, bands at 2 k-points): 37 s on 32 vCPUs (AMD EPYC).", "r²SCAN+rVV10 single point with independent-particle optics (16 atoms, 48 k-points, 24-point k-mesh for the optics, 244 bands, k·p interpolation between the k-points): 2.7 min on 4 vCPUs (AMD EPYC).", "r²SCAN+rVV10 single point with independent-particle optics (16 atoms, 48 k-points, 1 k-point for the optics, 74 empty bands): 46 s on 4 vCPUs (AMD EPYC).", "Together these used 34 vCPU-minutes."]}}